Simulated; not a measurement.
{"formula": "LaIn2AlS6", "space_group": "C2/c", "property": "effective masses", "method": {"name": "r²SCAN+rVV10 without spin–orbit coupling or phonons, as the bare bands' conductivity masses, averaged over each edge's carriers at 300 K", "program": "The DFT code and BoltzTraP2 26.3.1", "known_error": "In our tests against HSE06 with spin–orbit coupling, r²SCAN's mean masses were 8% off for the electrons of 12 semiconductors and 13% off for the holes of nine, which were mostly too light."}, "notes": ["A carrier's mass is the harmonic mean over directions.", "The distance to the next band is the least at one k-point, among the states within 0.1 eV of the edge.", "Coordinates of k are in the reciprocal axes of the conventional cell.", "The remaining notes are on the crystal's structure and ground state.", "The gap in r²SCAN+rVV10 is typically 20 to 30% too narrow, by our tests."], "caution": "Some of these results are doubtful; see the notes after them.", "structure": {"cell": {"a": 13.05, "b": 11.237, "c": 7.409, "beta": 113.32}, "sites": [["La", "4e", 0, 0.1618, 0.25], ["In", "8f", 0.1805, 0.4411, 0.1888], ["Al", "4e", 0, 0.8214, 0.25], ["S", "8f", 0.1098, 0.0578, 0.6541], ["S", "8f", 0.1264, 0.2459, 0.0313], ["S", "8f", 0.1363, 0.3867, 0.4726]], "relaxed_in": "r²SCAN+rVV10", "starting_structure": "a calculated one from the Alexandria database"}, "values": {"electron_mass_mₑ": 0.78, "electron_masses_by_direction_mₑ": {"at 24° from [101]": 0.57, "along b": 0.63, "at 9° from [10−1]": 1.9}, "electron_density_of_states_mass_mₑ": 1.3, "effective_density_of_conduction_states_at_300_K_per_cm3": 3.7e+19, "conduction_bottom_at": "Γ", "distance_to_the_next_conduction_band_eV": 0.08, "hole_mass_mₑ": 1.5, "hole_masses_by_direction_mₑ": {"at 12° from the normal to the bc plane": 0.84, "along b": 2.2, "at 12° from c": 3.1}, "hole_density_of_states_mass_mₑ": 2.1, "effective_density_of_valence_states_at_300_K_per_cm3": 7.6e+19, "valence_top_at": "zone-boundary point k = (1, 0, 0)", "distance_to_the_next_valence_band_eV": 0.13}, "ground_state": {"method": "r²SCAN+rVV10", "program": "dft", "energy_above_hull_meV_per_atom": 106, "magnetic_order": "none"}, "notes_on_the_results": {"notes": ["HSE06 puts the valence top at Γ, so the holes' masses may differ from these."]}, "run_times": {"this_property": ["r²SCAN+rVV10 single point with band energies, 6 runs (20 atoms, 24 k-points): from 11 s (bands at 39 k-points) to 45 s (bands at 320 k-points) on 16 vCPUs (AMD EPYC), summing to 2.9 min.", "BoltzTraP2, band interpolation and Boltzmann transport (20 atoms, 6 bands, 605 irreducible k-points): 23 s on 4 vCPUs (AMD EPYC).", "Together these used 48 vCPU-minutes."]}}